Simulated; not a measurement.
{"formula": "Hf6NiSb2", "space_group": "P-62m", "property": "surface energy and work function", "of": {"face": "(1 0 -1 0)", "termination": "Hf, with Sb at 0.44 Å beneath it as cut"}, "method": {"name": "r²SCAN on a slab", "program": "dft", "known_error": "In our r²SCAN tests, work functions were 0.2 eV too low on average and up to 0.7 (37 faces of 16 crystals), and five elements' mean surface energies within 21% of measurement; compounds' are untested."}, "notes": ["The surface stress is rough: in our test on one face of a metal, it went from 0.8 to 1.9 N/m with the mesh and the thickness.", "The cut breaks 21.6 Hf–Sb (2.96 to 2.98 Å) and 14.4 Hf–Hf (3.31 Å) bonds per nm², for the two new faces together.", "The slab is bare and stoichiometric. A learned potential (PET-OMat) chose its cut and starting positions, from which r²SCAN relaxed it. A reconstruction may have been missed, and no other thickness was tried.", "The values leave out spin–orbit coupling."], "structure": {"cell": {"a": 7.676, "c": 3.614}, "sites": [["Hf", "3f", 0.3988, 0, 0], ["Hf", "3g", 0.7604, 0, 0.5], ["Ni", "1a", 0, 0, 0], ["Sb", "2d", "1/3", "2/3", 0.5]], "relaxed_in": "r²SCAN", "starting_structure": "a calculated one from the Materials Project", "slab": {"atoms": 18, "thickness_A": 13.3, "surface_cell": {"a": 3.61, "b": 7.68, "gamma": 90.0}}}, "values": {"surface_energy_J_per_m2": 1.74, "work_function_eV": 4.1, "tensile_surface_stress_averaged_over_directions_N_per_m": 0.5, "outer_atoms_move_out_from_slab_middle_A": {"Hf": -0.3}}, "ground_state": {"method": "r²SCAN", "program": "dft", "energy_above_hull_meV_per_atom": 0, "magnetic_order": "none"}, "run_times": {"this_property": ["The learned potential PET-OMat, first guess at the structure, which DFT may not use (9 atoms): 16 s on 4 vCPUs (AMD EPYC).", "The learned potential PET-OMat, screening and relaxations of candidate slabs, 3 runs (at most 112 atoms): from 29 s (1 face) to 2.8 min (9 faces) on 16 vCPUs (Intel Xeon), summing to 3.8 min.", "r²SCAN relaxation in a fixed cell (18 atoms, 50 k-points, cell with vacuum, 5 steps): 1.7 min on 4 vCPUs (Intel Xeon 6975P-C).", "r²SCAN relaxation in a fixed cell, 2 runs (27 atoms, cell with vacuum): 42 s (25 k-points, 6 steps) and 91 s (30 k-points, 5 steps) on 16 vCPUs.", "r²SCAN single point, 5 runs: from 49 s (9 atoms, 1,152 k-points) to 8.1 min (27 atoms, 75 k-points, cell with vacuum) on 4 vCPUs, summing to 20 min.", "r²SCAN single point (27 atoms, 64 k-points, cell with vacuum): 41 s on 16 vCPUs (AMD EPYC).", "Together these used 3.2 vCPU-hours.", "These runs were for 3 cuts of its faces together."]}}